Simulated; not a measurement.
{"formula": "Mg2SeS", "space_group": "R-3m", "property": "point defect", "of": {"defect": "Al on Mg's site"}, "method": {"name": "HSE06 supercell at one k-point, with the atoms held where r²SCAN left them after a search in PBEsol, and corrected for its size", "program": "VASP 6.6.1, with our DFT code for the band gap and the permittivities, and pydefect 0.10.1 for the correction"}, "notes": ["Charges from +1 to −1 were calculated, in a supercell of 48 atoms whose images lie 10.0 Å apart. There, at one mean-value k-point, away from Γ, VASP relaxed eleven defect structures with PBEsol, and then, with r²SCAN, the best at each charge that the defect held. A relaxation stops, often at its first step in the second functional, once it is predicted to gain under 4 meV more in the first or 8 meV in the second, and that gain is counted. One that runs out of steps may have up to 50 meV left. The size correction (after Kumagai and Oba) uses a static permittivity of 15.9 to 16.1 by axis.", "Only the nearest neighbours are listed, so longer bonds may be left out.", "The remaining notes are on the crystal's structure and ground state.", "The gap in r²SCAN is typically 20 to 30% too narrow, by our tests."], "caution": "Some of these results are doubtful; see the notes after them.", "values": {"host_band_gap_eV": 2.89, "stable_charges": [1, -1], "further_charges_may_be_stable": true, "transition_levels": [{"charges": "+1/-1", "above_valence_band_eV": 2.57, "below_conduction_band_eV": 0.33}]}, "structure": {"cell": {"a": 3.775, "c": 18.497}, "sites": [["Mg", "6c", 0, 0, 0.2469], ["Se", "3a", 0, 0, 0], ["S", "3b", 0, 0, 0.5]], "relaxed_in": "r²SCAN", "starting_structure": "a calculated one from the Alexandria database"}, "ground_state": {"method": "r²SCAN", "program": "our DFT code", "energy_above_hull_meV_per_atom": 19, "magnetic_order": "none"}, "notes_on_the_results": {"notes": ["VASP then ran HSE06 on three of the defect's structures and on the perfect cell, with the atoms held. Those are the states that were stable in r²SCAN or might become so, and the hybrid hasn't tested any other charge. The valence-band top is the perfect cell's highest level, moved by r²SCAN's step from its k-point to the true top, and the gap of 2.9 eV is HSE06's by our DFT code.", "As the Fermi level rises through the gap, the defect's charge goes from +1 to −1. (+1/−1) lies 2.57 eV above the valence-band top and 0.33 eV below the conduction-band bottom. It takes more than one electron at once, but there the charge 0 lies 0.00 eV higher, so near that a negative U isn't shown.", "Counting from the valence-band top, the study from r²SCAN's energies, in the same gap, has (+1/0) at 2.66 eV; (0/−1) at 2.75 eV.", "At a charge of +1, it has 3 S at 2.49 Å and 3 Se at 2.59 Å, where Mg had 3 S at 2.64 Å and 3 Se at 2.70 Å. At a charge of −1, it has 3 Se at 2.75 Å and 3 S at 2.78 Å, where Mg had 3 S at 2.64 Å and 3 Se at 2.70 Å.", "HSE06 often makes so wide a gap too narrow, by a few tenths of an eV or, in the widest, by over 2 eV, so levels may lie further from one edge or both than is given, and one just inside the true gap may be missed."], "on_the_method": {"known_error": "Twenty donors' levels were 0.13 eV from measured ones on average, but the eight deeper than 0.1 eV were 0.3 off and the worst 1.2."}}, "run_times": {"this_property": ["Our DFT code, r²SCAN single point (4 atoms, 108 k-points): 4 s on 4 vCPUs (Intel Xeon).", "Our DFT code, HSE06 single point (4 atoms, 108 k-points): 10 s on 16 vCPUs (Intel Xeon).", "Our DFT code, r²SCAN single point with band energies (4 atoms, 256 k-points, bands at 4 k-points): 6 s on 4 vCPUs (Intel Xeon).", "Our DFT code, r²SCAN DFPT Γ-point phonons, permittivity and Born charges with their ground state (4 atoms, 108 k-points, further k-points of its own for the field's response): 18 s on 4 vCPUs (AMD EPYC).", "pydefect, finite-size charge corrections, 12 runs: 2 to 3 s each on 4 vCPUs (AMD EPYC), summing to 30 s.", "Its runs, timed or not, include those on the perfect crystal, and the semilocal search for the defect's structures."]}}